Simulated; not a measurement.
{"formula": "Hf6VAs2", "space_group": "P-62m", "property": "electric field gradients and quadrupole couplings", "method": {"name": "r²SCAN", "program": "dft", "known_error": "In our tests on 74 crystals, 83 quadrupole couplings of various elements lay typically 10% from the measured ones, and within 25% four times in five, though small ones can be far off."}, "notes": ["The gradients are for atoms at rest. Vzz is the tensor's principal value of largest size. A coupling is the size of eQVzz/h, for the isotope's tabulated quadrupole moment Q (Stone, IAEA, INDC(NDS)-0833, 2021). A site's number counts its element's sites in the structure's order.", "Spin–orbit coupling is left out, which can move the gradients at and beside Hf. In our tests it moved some heavy elements' by next to nothing, and Bi's in Bi₂Se₃ by over half."], "caution": "Some of these results are doubtful; see the notes after them.", "values": {"sites": {"Hf1": {"Vzz_1e21_V_per_m2": -20.5, "asymmetry": 0.22, "isotope": "177Hf", "quadrupole_coupling_size_MHz": 1669, "highest_NQR_line_MHz": 356}, "Hf2": {"Vzz_1e21_V_per_m2": 3.37, "asymmetry": 0.09, "isotope": "177Hf", "quadrupole_coupling_size_MHz": 275, "highest_NQR_line_MHz": 58.9}, "V": {"Vzz_1e21_V_per_m2": 0.69, "asymmetry": 0.0, "isotope": "51V", "quadrupole_coupling_size_MHz": 0.869, "highest_NQR_line_MHz": 0.186}, "As": {"Vzz_1e21_V_per_m2": -0.49, "asymmetry": 0.0, "Vzz_axis": "along c", "isotope": "75As", "quadrupole_coupling_size_MHz": 3.65, "highest_NQR_line_MHz": 1.83}}}, "structure": {"cell": {"a": 7.367, "c": 3.678}, "sites": [["Hf", "3f", 0.4094, 0, 0], ["Hf", "3g", 0.7502, 0, 0.5], ["V", "1a", 0, 0, 0], ["As", "2d", "1/3", "2/3", 0.5]], "relaxed_in": "r²SCAN", "starting_structure": "a calculated one from the Open Quantum Materials Database"}, "ground_state": {"method": "r²SCAN", "program": "dft", "energy_above_hull_meV_per_atom": 78, "magnetic_order": "none"}, "notes_on_the_results": {"notes": ["By Löwdin's projections, As's p orbital along the axis of Vzz holds 1.28 electrons, and the two across it 1.28 each on average. These counts move charge from anions to cations, so they compare only between sites with like neighbours, and to about 0.03 electron. In our tests an imbalance of under 0.2 electron followed the gradient poorly.", "At Hf1, Hf2 and V, a coarser mesh of k-points may change the gradient by up to a quarter, or by 0.04 × 10²¹ V/m² where it is small."]}, "run_times": {"this_property": ["r²SCAN single point with electric field gradients (9 atoms, 2,662 k-points): 46 s on 16 vCPUs (Intel Xeon).", "r²SCAN single point with electric field gradients (9 atoms, 1,377 k-points): 1.7 min on 4 vCPUs (Intel Xeon).", "r²SCAN single point (9 atoms, 686 k-points): 61 s on 4 vCPUs (Intel Xeon).", "Together these used 23 vCPU-minutes."]}}